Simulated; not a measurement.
{"formula": "Ta2WSeS5", "space_group": "Cm", "property": "one free layer's structure and bands, and the energy to peel it off the crystal", "method": {"name": "r²SCAN+rVV10", "program": "dft", "known_error": "In our tests its exfoliation energies lay within the wide scatter of measurements for three crystals and 35% under the one measurement for a fourth, and of gapless layers only graphene has been compared, whose work function it put 0.3 eV too low."}, "notes": ["The layer is polar, so its work functions are for its lower face and then its upper one, by the heights in its structure.", "The layer's values leave out spin–orbit coupling.", "The shortest contact between the crystal's layers is Se–S.", "The layer was relaxed with about 14 Å of vacuum between its images, keeping its symmetry, and wasn't tested for distortions or unstable vibrations. Its cell is converged to about 0.3% by its stress, with any steps made between relaxations in fixed cells.", "The space group and the ground state are the bulk crystal's, as are the sizes of the errors in the later notes, though their warnings about the method hold for the layer too."], "values": {"exfoliation_energy_meV_per_Å2": 23.6, "exfoliation_energy_meV_per_atom": 74, "layer_band_gap_eV": 0.0, "layer_states_at_fermi_level_per_eV_per_atom": 0.52, "layer_work_function_eV": [5.9, 6.03], "layer_step_in_vacuum_level_eV": 0.13, "layer_magnetic_order": "none", "layer_thickness_between_outermost_nuclei_Å": 3.27, "layer_strain_when_freed_percent": 0.0, "layer_spacing_in_the_crystal_Å": 6.18, "shortest_contact_between_layers_Å": 3.5}, "structure": {"free_layer": {"layer_group_in_its_standard_setting": "cm11", "cell": {"a": 5.711, "b": 5.711, "gamma": 119.89}, "columns": ["element", "x", "y", "height_Å"], "atoms": [["Ta", 0.1669, 0.8314, 0.087], ["Ta", 0.8314, 0.1669, 0.087], ["W", 0.5061, 0.5061, 0.078], ["Se", 0.1746, 0.1746, -1.633], ["S", 0.5015, 0.8299, -1.456], ["S", 0.8299, 0.5015, -1.456], ["S", 0.1753, 0.1753, 1.583], ["S", 0.5011, 0.8288, 1.633], ["S", 0.8288, 0.5011, 1.633]], "relaxed_in": "r²SCAN+rVV10"}, "bulk_crystal": {"cell": {"a": 5.721, "b": 9.886, "c": 6.462, "beta": 107.01}, "sites": [["Ta", "4b", 0, 0.1676, 0], ["W", "2a", 0.4915, 0, 0.001], ["Se", "2a", 0.9145, 0, 0.2769], ["S", "2a", 0.7423, 0, 0.7576], ["S", "4b", 0.2508, 0.1643, 0.7501], ["S", "4b", 0.4155, 0.1643, 0.2505]], "relaxed_in": "r²SCAN+rVV10", "starting_structure": "a calculated one, made by putting other elements into a structure from the Materials Project or the Crystallography Open Database and relaxing it with the learned potential PET-OMat"}}, "ground_state": {"method": "r²SCAN+rVV10", "program": "dft", "energy_above_hull_meV_per_atom": 21, "magnetic_order": "none"}, "run_times": {"this_property": ["r²SCAN+rVV10 single point, 11 runs (9 atoms): from 10 s (100 k-points, cell with vacuum) to 45 s (1,100 k-points) on 16 vCPUs (AMD EPYC), summing to 5.2 min.", "r²SCAN+rVV10 relaxation in a fixed cell, 3 runs (9 atoms, 100 k-points, cell with vacuum): from 16 s (6 steps) to 19 s (5 steps) on 16 vCPUs (AMD EPYC), summing to 52 s.", "r²SCAN+rVV10 single point with band energies (9 atoms, 100 k-points, bands at 138 k-points, cell with vacuum): 23 s on 16 vCPUs (AMD EPYC).", "Together these used 1.7 vCPU-hours."]}}